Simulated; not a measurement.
{"formula": "FeP2O7", "space_group": "P-1", "property": "Bader charges", "method": {"name": "r²SCAN+U (U = 2.5 eV on Fe), with Bader's analysis of the density", "program": "our DFT code", "known_error": "In our tests on over 100 crystals, our DFT code's and VASP's mean charges of an element differed by 0.01 e in the median, and by about 0.3 e at most, in perchlorates, where our DFT code's match a calculation with all the electrons."}, "notes": ["Sites are numbered by element in the order of the structure's list, and are given only where an element's atoms differ by 0.05 e or more.", "A Bader charge is not an oxidation state: in a salt it's usually smaller, and in an alloy it also counts how the atoms share the space.", "Our own script averages the atoms' charges, and gives any maximum of the density on a bond between two like atoms of a non-metal or metalloid to those atoms.", "The remaining notes are on the crystal's structure and ground state.", "In our tests on oxides, the gap in r²SCAN with a U missed measured ones by 0.5 eV on average, and was about as often too wide as too narrow.", "r²SCAN+U can choose the wrong magnetic order, or give one to a crystal that really has none."], "caution": "The crystal's structure or ground state is in some doubt; see the notes after the results.", "structure": {"cell": {"a": 6.33, "b": 6.556, "c": 6.862, "alpha": 91.84, "beta": 114.86, "gamma": 91.74}, "sites": [["Fe", "2i", 0.1075, 0.3496, 0.2111], ["P", "2i", 0.0875, 0.8473, 0.2866], ["P", "2i", 0.3352, 0.6185, 0.6669], ["O", "2i", 0.0561, 0.6654, 0.13], ["O", "2i", 0.1436, 0.0507, 0.2213], ["O", "2i", 0.1385, 0.1258, 0.6816], ["O", "2i", 0.2038, 0.6696, 0.7998], ["O", "2i", 0.2347, 0.4261, 0.5197], ["O", "2i", 0.3003, 0.8002, 0.5031], ["O", "2i", 0.4069, 0.3826, 0.1982]], "relaxed_in": "r²SCAN+U (U = 2.5 eV on Fe)", "starting_structure": "a calculated one from the Alexandria database"}, "values": {"mean_charges_e": {"Fe": 2.08, "P": 3.89, "O": -1.41}, "charges_of_unlike_sites_e": {"O1": -1.48, "O2": -1.41, "O3": -0.99, "O4": -1.47, "O5": -1.43, "O6": -1.59, "O7": -1.48}, "mean_basin_volumes_Å3": {"Fe": 7.6, "P": 2.8, "O": 15.4}}, "ground_state": {"method": "r²SCAN+U", "program": "our DFT code", "energy_above_hull_meV_per_atom": 120, "magnetic_order": "antiferromagnetic"}, "notes_on_the_results": {"notes": ["The basins leave out 6% of the cell, where the density is under 0.001 electrons per bohr³.", "The remaining notes are on the crystal's structure and ground state.", "Another structure of this formula, one from the Materials Project in space group P2_1/c, lies 23 meV per atom below the crystal."]}, "run_times": {"this_property": ["Our DFT code, r²SCAN+U single point with Bader charges (40 atoms, 90 k-points, spin-polarised): 93 s on 16 vCPUs (Intel Xeon)."]}}